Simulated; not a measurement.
{"property": "how strain changes a hop's barrier", "host": "zircon-type HfSiO4", "formula": "HfSiO4", "defect": "an interstitial Br", "symbol": "Br_i", "method": "Plane-wave PAW DFT, in a supercell of 180 sites with one k-point away from Γ, Gaussian smearing of 0.01 eV and no symmetry, at 0 K and without vibrations, dispersion or spin–orbit coupling. The starts are the lowest form and the highest saddle of the lowest path for long-range travel that a search with elastic bands had found in r²SCAN, without strain and with an older build. r²SCAN relaxed the atoms to 0.005 eV/Å without strain, and to 0.01 at each strain of the series. The saddle, to twice those forces, came from a minimum-mode search that tested its curvature and order once but not its ends, and was mostly followed by relaxations across that mode and our own Newton steps along it. HSE06 and PBEsol each moved the atoms again, without strain. Each method has its own lattice and elastic constants, and its cutoff's middle is 570 eV in r²SCAN, 510 eV in HSE06 and 510 eV in PBEsol. Each relaxed cell was searched for lower electronic states. A strained one starts from the unstrained structure and magnetic order, so another form may come lower under strain. Dipoles come from the stress less the perfect supercell's, averaged over the defect's own symmetry. Charged formation energies have Kumagai and Oba's correction, with r²SCAN's static permittivity and its slope in the strain. Their dipoles take the band edge's own slope, in place of the program's estimated offset. A barrier is a plain difference of energies.", "known_error": "This kind missed its check against measurements. The main methods missed five measured migration volumes, all small, by 93% of their mean size on average. Only one was in a host with a gap, germanium, where r²SCAN has the right sign but over twice the size. No saddle's anisotropy was checked. A migration volume can depend on the supercell's size, mostly in oxides and Ge. In r²SCAN a larger supercell changed 13 of 77 migration volumes by over 10% and 0.5 Å³, with a median of 19% among those. Ten of them were among the 32 in oxides, and two among the five in Ge.", "definitions": "Strain and stress are positive in tension. The conventional cell's a lies along x and its b in the plane of x and y, and tensors are listed as xx, yy, zz, yz, xz and xy. The elastic dipole is minus the formation energy's slope in the strain, with the atoms' chemical potentials fixed. The relaxation volume is that energy's slope in the pressure, where 1 Å³ is 6.24 meV/GPa. It's the crystal's change of volume at a fixed number of sites. An atom's listed neighbours are only its nearest, and may leave out bonds that are over about a tenth longer. A charged defect's values depend on where its electrons go, and have the Fermi level tied to the valence band's top unless they name the conduction band. Where a strain splits either edge, dipoles and slopes take its mean. The barrier is the saddle's energy over the lowest form's, which needn't lie beside it, and leaves out the defect's formation. The migration dipole is the saddle's less the mean over the lowest form's orientations, and a positive migration volume means that pressure raises the barrier. Under biaxial strain the crystal is a film on the named plane with a free face, and under uniaxial stress a bar along the named direction with free sides, both by linear elasticity. Slopes are for the printed orientation under each equivalent plane or direction. The series takes at each sign the one that lowers the energy most, as if the defect could turn, and does so for the form and the saddle separately, so it gives the easiest copy of this hop, which needn't be enough for long-range travel. The barrier's slopes hold only while a strain splits the lowest form's orientations by less than kT.", "notes": ["The search for this path had a higher r²SCAN barrier in a larger supercell, so the barrier here, and any rate from it, probably depends on the cell's size.", "Another saddle on the path lay within 0.15 eV of this one, and could become the highest under strain.", "Another form lay within 0.15 eV of the lowest, and could fall below it under strain.", "This charge needn't be the stable one at a given Fermi level.", "Without strain, one such path runs only along one line, or any equivalent one, and the search found none as low that spreads further."], "host_crystal": {"space_group": "I4_1/amd", "a_b_c_Å": {"r²SCAN": [6.581, 6.581, 5.971], "HSE06": [6.591, 6.591, 5.958], "PBEsol": [6.582, 6.582, 5.965]}, "volume_per_atom_Å3": {"r²SCAN": 10.78, "HSE06": 10.78, "PBEsol": 10.77}, "bulk_modulus_GPa": {"r²SCAN": 235, "HSE06": 231, "PBEsol": 226}, "elastic_constants_in_r²SCAN_GPa": {"C11": 448, "C12": 69, "C13": 156, "C33": 501, "C44": 117, "C66": 53}, "band_gap_eV": {"r²SCAN": 5.99, "HSE06": 7.24, "PBEsol": 5.37}, "gap_under_pressure_meV_per_GPa": {"r²SCAN": 24.8, "HSE06": 24.6, "PBEsol": 22.8}}, "lowest_form": {"charge": 1, "net_spin_μB": 0, "structure_in_r²SCAN": {"point_group_within_0.1_Å": "2", "in_words": "One Br lies between the sites, with 2 O at 1.98 to 1.99 Å, 2 Si at 2.50 to 2.52 Å and 2 Hf at 2.79 to 2.83 Å. The host's other largest moves are O by 0.45 Å, O by 0.43 Å, O by 0.36 Å and O by 0.35 Å.", "nearest_atoms_Å": ["Br 0.00 0.00 0.00", "O 1.98 -0.14 0.04", "O -1.99 -0.12 -0.06", "Si 1.75 -1.55 -0.88", "Si -1.80 -1.54 0.85", "O -0.50 2.29 1.18", "O 0.44 2.30 -1.20", "Hf 1.66 2.13 0.72", "Hf -1.72 2.12 -0.74"]}, "Bader_charges_and_volumes_in_r²SCAN": "Br +0.22 e and 16.3 Å³; the perfect host's Hf +2.81 e and 9.4 Å³; the perfect host's O -1.53 e and 13.1 Å³; the perfect host's Si +3.32 e and 2.8 Å³", "elastic_dipole_eV": {"r²SCAN": [17.3, 28.4, 17.9, 0.0, -7.8, 0.0], "HSE06": [17.4, 27.9, 18.0, 0.0, -7.9, 0.0], "PBEsol": [15.9, 25.8, 16.5, 0.0, -7.0, 0.0]}, "relaxation_volume_Å3": {"r²SCAN": 14.8, "HSE06": 15.0, "PBEsol": 14.0}, "relaxation_volume_with_the_Fermi_level_at_the_conduction_band_Å3": {"r²SCAN": 18.8, "HSE06": 19.0, "PBEsol": 17.7}}, "saddle": {"charge": 1, "net_spin_μB": 0, "structure_in_r²SCAN": {"point_group_within_0.1_Å": "1", "in_words": "One Br lies between the sites, with 1 O at 1.82 Å, 1 Hf at 2.48 Å and 1 Si at 2.50 Å. One O has 1 Si at 1.72 Å, 1 Br at 1.82 Å and 1 Hf at 2.28 Å, and lies 0.76 Å from a site of O, which in the perfect crystal has 3 neighbours at a mean 2.00 Å. The host's other largest moves are Si by 0.53 Å, O by 0.46 Å, Hf by 0.38 Å and O by 0.34 Å.", "nearest_atoms_Å": ["O 0.44 0.78 0.19", "Br -0.44 -0.78 -0.19", "Si 1.67 0.34 -0.94", "Hf 1.29 0.23 2.24", "O -2.54 -1.16 -1.38", "Hf -2.47 0.28 0.76", "O 1.50 -0.95 -1.92"]}, "Bader_charges_and_volumes_in_r²SCAN": "Br +0.29 e and 16.3 Å³; O -1.18 e and 10.6 Å³", "elastic_dipole_eV": {"r²SCAN": [42.3, 16.7, 18.2, 0.5, -0.1, 4.1], "HSE06": [42.5, 16.2, 18.0, 0.4, -0.1, 4.0], "PBEsol": [38.4, 15.2, 16.5, 0.4, 0.0, 3.8]}, "relaxation_volume_Å3": {"r²SCAN": 18.3, "HSE06": 18.6, "PBEsol": 17.3}, "relaxation_volume_with_the_Fermi_level_at_the_conduction_band_Å3": {"r²SCAN": 22.3, "HSE06": 22.6, "PBEsol": 21.0}}, "hop": {"largest_moves_between_its_ends": "Br by (0.6, -0.8, 0.6) Å", "barrier_eV": {"r²SCAN": 0.25, "HSE06": 0.22, "PBEsol": 0.27}, "migration_dipole_eV": {"r²SCAN": [19.4, -6.2, 0.3, 0.5, -0.1, 4.1], "HSE06": [19.9, -6.5, 0.0, 0.4, -0.1, 4.0], "PBEsol": [17.6, -5.7, 0.0, 0.4, 0.0, 3.8]}, "migration_volume_Å3": {"r²SCAN": 3.5, "HSE06": 3.6, "PBEsol": 3.2}, "slopes_of_the_barrier": {"meV_per_%_of_biaxial_strain": {"(0 0 1)": {"r²SCAN": -131, "HSE06": -134, "PBEsol": -119}}, "meV_per_%_of_strain_under_uniaxial_stress": {"[1 0 0]": {"r²SCAN": -197, "HSE06": -202, "PBEsol": -179}, "[0 1 0]": {"r²SCAN": 72, "HSE06": 75, "PBEsol": 67}}}, "classical_rates_with_an_assumed_prefactor_of_1e13_per_s": {"at_400_°C": {"log10_of_hops_per_s": {"r²SCAN": 11.1, "HSE06": 11.4, "PBEsol": 10.9}, "factor_at_1_GPa_of_pressure": {"r²SCAN": 0.68, "HSE06": 0.68, "PBEsol": 0.7}, "range_of_the_methods_in_decades": 0.4}}}, "agreement_of_the_methods": "Each of the defect's volumes and slopes has 3 methods. Of the 8 that aren't close to zero, they agree on every sign, and their range is a median 9% of the largest size.", "series_in_r²SCAN": {"hydrostatic_pressure": {"volume_change_%": [-1.5, 0.0, 1.5], "pressure_GPa": [3.67, 0.0, -3.39], "lowest_form": {"mean_distance_from_Br_to_its_2_nearest_O_Å": [1.981, 1.985, 1.989]}, "saddle": {"mean_distance_from_Br_to_its_1_nearest_O_Å": [1.821, 1.823, 1.824]}, "barrier_eV": [0.333, 0.254, 0.178]}, "biaxial_strain_on_(0 0 1)": {"strain_%": [-2.0, -1.0, 0.0, 1.0, 2.0], "stress_GPa": [-9.27, -4.41, 0.0, 3.98, 7.53], "volume_change_per_unit_strain": 1.38, "lowest_form": {"mean_distance_from_Br_to_its_2_nearest_O_Å": [1.972, 1.978, 1.985, 1.996, 2.012]}, "saddle": {"mean_distance_from_Br_to_its_1_nearest_O_Å": [1.823, 1.822, 1.823, 1.825, 1.833]}, "barrier_eV": [0.548, 0.393, 0.254, 0.134, 0.039]}, "uniaxial_stress_along_[1 0 0]_unless_another_is_named": {"strain_%": [-1.0, 0.0, 1.0], "stress_GPa": [-4.13, 0.0, 3.83], "volume_change_per_unit_strain": 0.65, "lowest_form": {"direction": ["[1 0 0]", null, "[0 1 0]"], "mean_distance_from_Br_to_its_2_nearest_O_Å": [1.98, 1.985, 1.991]}, "saddle": {"direction": ["[0 1 0]", null, "[1 0 0]"], "mean_distance_from_Br_to_its_1_nearest_O_Å": [1.817, 1.823, 1.82]}, "barrier_eV": [0.24, 0.254, 0.121]}}, "run_times": ["r²SCAN relaxation and search for lower states of the perfect supercell, in the DFT code (180 atoms): 201 s on 16 vCPUs (AMD EPYC).", "r²SCAN relaxation and search for lower states, in the DFT code (181 atoms): 510 s on 16 vCPUs (Intel Xeon 6975P-C).", "r²SCAN relaxations and searches for lower states under strain of the perfect supercell, in the DFT code, 4 runs (180 atoms): 239 to 641 s each on 16 vCPUs (AMD EPYC).", "r²SCAN relaxations and searches for lower states under strain, in the DFT code (181 atoms): 6,585 s on 16 vCPUs (Intel Xeon Platinum 8259CL).", "r²SCAN saddle search and search for lower states, in the DFT code (181 atoms): 1,152 s on 16 vCPUs (AMD EPYC 9755).", "r²SCAN saddle searches and searches for lower states under strain, in the DFT code (181 atoms): 3,544 s on 16 vCPUs (Intel Xeon Platinum 8488C).", "HSE06 relaxation and search for lower states of the perfect supercell, in the DFT code (180 atoms): 38 s on one H200.", "HSE06 relaxation and search for lower states, in the DFT code (181 atoms): 43 s on one H100.", "HSE06 saddle search and search for lower states, in the DFT code (181 atoms): 50 s on one H100.", "PBEsol relaxation and search for lower states of the perfect supercell, in the DFT code (180 atoms): 111 s on 8 vCPUs (AMD EPYC).", "PBEsol relaxation and search for lower states, in the DFT code (181 atoms): 193 s on 8 vCPUs (AMD EPYC 9755).", "PBEsol saddle search and search for lower states, in the DFT code (181 atoms): 248 s on 8 vCPUs (AMD EPYC 9755)."]}